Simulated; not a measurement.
{"formula": "KCu4AsS4", "space_group": "P2_1", "property": "refractive index and optical absorption", "method": {"name": "r²SCAN by independent particles, moved to HSE06's gap, without excitons, local fields, phonons or spin–orbit coupling", "program": "dft", "known_error": "In our tests on 54 crystals with direct gaps over 1.2 eV, it missed the refractive index measured below the gap by 3% on average, while Abbe numbers were about a quarter too high, and absorption near the edge was often only half the measured."}, "notes": ["Local fields, which are strong in a molecule or a molecular ion, would lower the index most along its bonds, and can halve the birefringence.", "The onsets share the error of HSE06's gap. In our tests on 80 compounds of Cu or Ag, HSE06 missed the measured gap by 0.35 eV on average, and was usually too narrow.", "Coordinates of k are in the reciprocal axes of the conventional cell.", "The remaining notes are on the crystal's structure and ground state.", "r²SCAN puts Cu's and Ag's filled d levels too high, so such a compound's gap is typically 0.6 to 1.1 eV too narrow, and can close."], "values": {"refractive_index_at_long_wavelengths": 2.66, "electronic_permittivity": 7.08, "refractive_index_at_589_nm": 2.98, "refractive_index_at_589_nm_by_polarisation": {"at 38° from c": 2.83, "along b": 3.01, "at 51° from a": 3.09}, "birefringence_at_long_wavelengths": 0.195, "birefringence_at_589_nm": 0.259, "abbe_number": null, "onset_of_direct_absorption_at_1_per_μm_eV": 2.35, "onset_above_band_gap_eV": 0.11, "onset_of_direct_absorption_at_10_per_μm_eV": 2.76, "direct_absorption_at_589_nm_per_μm": 0, "efficiency_of_an_ideal_solar_cell_0.5_μm_thick_by_direct_absorption_percent": 14.6}, "structure": {"cell": {"a": 6.498, "b": 6.388, "c": 9.571, "beta": 102.97}, "sites": [["K", "2a", 0.1749, 0, 0.1363], ["Cu", "2a", 0.1347, 0.4907, 0.3889], ["Cu", "2a", 0.2065, 0.143, 0.5462], ["Cu", "2a", 0.4242, 0.1156, 0.8739], ["Cu", "2a", 0.48, 0.8543, 0.514], ["As", "2a", 0.3014, 0.6392, 0.7474], ["S", "2a", 0.0375, 0.4421, 0.6017], ["S", "2a", 0.1138, 0.9059, 0.8082], ["S", "2a", 0.3438, 0.4379, 0.9481], ["S", "2a", 0.4391, 0.622, 0.341]], "relaxed_in": "r²SCAN", "starting_structure": "a measured one from the Crystallography Open Database"}, "ground_state": {"method": "r²SCAN", "program": "dft", "energy_above_hull_meV_per_atom": 21, "magnetic_order": "none"}, "notes_on_the_results": {"notes": ["Every transition is moved up by 0.81 eV, which makes the least direct gap 2.29 eV, as in HSE06. The band gap in HSE06 is 2.25 eV, and without phonons nothing is absorbed between the two.", "The transition across r²SCAN's least direct gap, at a point near k = (0.2, 0, −0.17), is weak: its Kane energy 2|p|²/m is 0.13 eV, as a mean over polarisations. The first transition at that point whose mean Kane energy is 1 eV or more lies 1.35 eV higher.", "Some polarisation reaches 1 per μm at 2.33 eV, and at 2.51 eV all of them do, a spread of 0.18 eV. The first polarisation lies at 37° from a and the last along b, 90° apart.", "Up to 9 eV, the mean ε₂, smoothed, has peaks of 9.1 at 4.2 eV and 6.7 at 7.6 eV.", "The mean index rises by 0.3858 from 656 to 486 nm, for an Abbe number of 5.1, which doesn't count, since the crystal absorbs at or near those wavelengths.", "Sunlight (AM1.5G) offers 9.8 mA/cm² above the band gap of 2.25 eV, of which a film 500 nm thick on a mirror, with no reflection at its front, absorbs 8.2. With only the radiative loss of a perfect absorber with that gap, a film's efficiency would be 14.6%."]}, "run_times": {"this_property": ["HSE06 single point with band energies (20 atoms, 48 k-points, bands at 7 k-points): 45 s on 32 vCPUs (AMD EPYC).", "r²SCAN single point with independent-particle optics, 2 runs (20 atoms, 48 k-points): 85 s (1 k-point for the optics, 28 empty bands) and 20 min (76 empty bands) on 4 vCPUs (Intel Xeon).", "Together these used 1.8 vCPU-hours."]}}